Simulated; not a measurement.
{"material": "amorphous SiO₂/largely crystalline HfO₂ with an oxide layer of 75% Dy and 25% Ti", "family": "dipole layers between amorphous silica and largely crystalline hafnia", "design": {"dopant": "Dy", "codopant": "Ti", "share": 25}, "added_cations_1e14_per_cm2": {"Dy": 5.44, "Ti": 1.81}, "method": "Learned potentials made this structure. NEP89 quenched the two films, and PET-MAD relaxed them, and then, with every mass set to 25 u, melted the middle of the stack at 5000 K, held it at 3200 K for 4.5 ps, cooled it to 1400 K in 9 ps and then to 100 K, and relaxed it. r²SCAN in our DFT code at 500 eV (PAW, Γ point, dipole correction) then relaxed it for up to 12 steps, towards 0.12 eV/Å. Atoms tagged 0 stayed where the potentials put them, and those tagged 2 moved as one body. The undoped stacks' and crystalline oxides' values were calculated beforehand in our DFT code, with the same PAW files. A threshold shift is the vacuum step of a blank, which is the same stack with a layer of HfO₂, less this stack's. The learned potential is poor for open 4f shells, so it melted Y in place of Dy, and only the DFT relaxation tells the two apart. There Dy is trivalent, with its 4f electrons held in the core, so their levels are left out of the gap.", "check_against_measurements": "This method missed its check: for six elements, differences between mean shifts were 0.32 V off, where 0.25 was allowed and predicting no change gives 0.44. That supports a large change's direction, and not its size. The other quantities are unchecked. Measured with Dy alone, in other stacks: about −0.25 V from a 1 nm cap, of which an unknown share reached the interface (Van Elshocht et al., Journal of Vacuum Science and Technology B 27, 209, 2009). Measured with Ti alone, in other stacks: about +0.25 V for 1 nm of its oxide (Maeng et al., Applied Physics Letters 96, 082905, 2010).", "limits": "There is no silicon channel, gate metal or fixed charge, and the layer was put at the interface by hand. The potentials have no explicit long-range electrostatics. PET-MAD's energies favour large dipoles more than r²SCAN's do, so it probably exaggerates differences between layers. The slab's free faces can set its gap. The melt's height is fixed by an assumed volume for each oxide, which the added thickness mostly repeats.", "note": "This is one small glass. Its step scatters from glass to glass by 0.6 to 1.2 V, depending on the layer, so only the mean of many is a prediction. A state's shares are as our DFT code divides it among the atoms, and another division would give other shares.", "caution": "Some of these results are doubtful; see the notes after them.", "zero_of_the_shifts": "The blank only adds HfO₂ to HfO₂, which should shift nothing, yet its vacuum step lies 0.26 ± 0.05 V from that of the stack with no layer, for an unknown cause. So the zero of these shifts is unsure by about that much, and those from the blank were mostly more negative than the measured ones. This layer's mean shift is negative from the blank and positive from the stack with no layer, so the calculation doesn't show which way it moves a threshold.", "threshold_shift_of_all_cells_V": {"mean": -0.188, "standard_error": 0.069, "cells": 127, "mean_from_the_stack_with_no_layer": 0.077}, "r2SCAN": {"vacuum_step_hafnia_less_silica_eV": -1.051, "slab_gap_eV": 3.842, "highest_filled_state_shares": {"Si": 0.0, "O": 0.95, "Hf": 0.04, "Dy": 0.0, "Ti": 0.0}, "lowest_empty_state_shares": {"Si": 0.0, "O": 0.23, "Hf": 0.02, "Dy": 0.03, "Ti": 0.72}, "threshold_shift_V": -0.815, "largest_force_left_eV_per_angstrom": 0.047, "dopants": {"Dy": {"effective_coordination_number": 5.41, "oxygen_bond_angstrom": 2.257, "share_of_its_oxygens_on_Si": 0.4, "share_of_its_oxygens_on_Hf": 0.44}, "Ti": {"effective_coordination_number": 4.48, "oxygen_bond_angstrom": 1.875, "share_of_its_oxygens_on_Si": 0.3, "share_of_its_oxygens_on_Hf": 0.4}}, "Si_O_Si_bridges": 44, "oxygens_on_one_Si": 8, "O_O_bonds": 0}, "structure_from_the_learned_potentials": {"cell_angstrom": [10.5, 10.5, 29.0], "elements": "Si O O O O Si O Si O O O O O O O O Si O O O O Si Si O Si Si Si Si O O O O O O O O O Si O O O Si Si O O O Si O Si Si Si Si O O Si O O O O O O O Si Si O O Si Si O Si O O O O O O O Hf O O O O O O Hf Hf Hf Hf Hf Hf Hf O O Hf Hf Hf Hf Hf Hf Hf Hf Hf Hf O O O O O Hf O O O Hf O O Hf O O O O O O O O O O O O O Hf O O Hf O O O O O Hf O O O O O O O O Dy Dy O O O O Dy O O O O O Dy O Dy Ti Ti Dy", "tags": "000001100110010111111111100010001000000110111110011101001001010011111110221112121112121112222121111112212212211121221112221222122211222211122112111111111111111111111", "positions_angstrom": [[9.438, 1.567, 7.332], [3.667, 6.087, 7.491], [10.252, 8.343, 5.711], [7.912, 2.169, 7.485], [0.241, 3.894, 8.613], [10.311, 5.463, 12.736], [6.953, 0.977, 12.919], [0.986, 3.529, 7.24], [6.335, 0.138, 7.246], [6.459, 6.004, 11.716], [3.56, 1.786, 10.926], [3.45, 8.221, 9.014], [4.907, 9.695, 5.354], [10.059, 10.412, 10.962], [9.073, 8.654, 8.211], [2.399, 3.961, 11.794], [2.22, 2.326, 11.756], [4.331, 7.422, 14.107], [0.002, 4.16, 13.707], [5.665, 5.873, 19.832], [2.808, 4.936, 15.406], [5.17, 6.731, 11.039], [5.673, 0.977, 13.954], [5.555, 7.668, 16.369], [0.172, 5.228, 9.567], [6.342, 1.71, 7.601], [2.511, 9.424, 8.424], [1.383, 8.343, 5.915], [0.79, 6.496, 13.513], [2.467, 2.821, 7.362], [5.47, 8.047, 7.295], [5.261, 2.635, 6.785], [3.734, 6.096, 11.368], [9.355, 0.16, 6.551], [1.267, 4.969, 6.565], [10.402, 2.577, 6.476], [9.43, 6.233, 8.951], [3.481, 10.419, 5.766], [10.253, 1.352, 8.726], [1.825, 10.097, 9.701], [5.466, 6.65, 9.461], [2.72, 5.62, 6.245], [2.976, 4.88, 10.602], [8.597, 2.016, 10.917], [5.636, 1.815, 9.082], [5.226, 9.838, 13.901], [10.028, 1.418, 10.361], [7.583, 8.795, 5.966], [6.082, 9.27, 6.431], [4.831, 2.59, 10.265], [5.434, 8.336, 13.313], [9.312, 7.743, 9.542], [2.229, 6.995, 5.481], [0.238, 8.053, 10.247], [9.071, 9.065, 6.622], [2.196, 9.582, 5.196], [3.914, 8.673, 18.172], [1.453, 8.596, 7.521], [3.56, 4.339, 5.578], [8.235, 7.747, 10.819], [3.37, 10.364, 7.406], [10.283, 5.089, 11.157], [4.518, 7.212, 8.304], [3.714, 2.834, 6.265], [6.065, 2.887, 11.28], [1.94, 1.744, 13.202], [7.701, 6.959, 12.151], [7.38, 2.29, 12.002], [1.794, 5.545, 9.685], [0.861, 9.436, 10.857], [4.12, 4.014, 9.803], [3.457, 1.497, 5.335], [0.426, 9.79, 21.778], [3.93, 2.017, 21.986], [9.308, 7.142, 16.253], [2.214, 3.393, 20.04], [2.218, 0.673, 19.751], [7.429, 0.544, 23.366], [5.702, 0.665, 19.99], [7.425, 9.79, 21.779], [7.428, 3.357, 18.197], [7.354, 6.119, 17.94], [9.207, 8.667, 20.099], [5.677, 6.951, 23.797], [7.443, 4.776, 19.618], [3.928, 0.543, 23.365], [9.184, 2.09, 18.49], [7.49, 10.005, 19.682], [2.157, 7.399, 18.338], [2.177, 8.382, 22.262], [9.178, 3.135, 22.282], [9.176, 4.509, 23.751], [2.179, 1.694, 23.802], [9.215, 7.395, 18.27], [5.678, 8.381, 22.262], [0.448, 10.018, 19.635], [2.126, 2.129, 18.284], [5.768, 2.052, 18.539], [5.734, 7.4, 18.437], [3.946, 4.717, 19.604], [3.936, 10.039, 19.695], [7.427, 5.801, 23.376], [3.927, 5.801, 23.376], [5.67, 8.646, 20.106], [9.177, 6.95, 23.797], [5.676, 9.755, 23.729], [0.45, 8.613, 18.18], [2.175, 4.509, 23.751], [5.678, 3.133, 22.283], [2.354, 2.159, 16.273], [4.142, 0.766, 17.972], [9.227, 0.696, 19.945], [0.427, 5.8, 23.375], [7.011, 7.824, 13.434], [3.925, 4.541, 21.797], [0.428, 0.544, 23.365], [7.473, 0.894, 18.144], [5.667, 3.359, 20.132], [9.606, 1.757, 15.216], [0.426, 4.542, 21.795], [5.677, 4.509, 23.75], [7.428, 4.543, 21.796], [2.192, 8.651, 20.099], [0.428, 2.019, 21.986], [9.18, 9.754, 23.73], [2.176, 6.95, 23.795], [7.464, 8.61, 18.22], [3.928, 7.264, 21.98], [0.426, 7.264, 21.978], [9.178, 8.38, 22.262], [0.532, 6.066, 17.982], [9.199, 3.382, 20.111], [2.179, 3.133, 22.282], [9.178, 1.693, 23.804], [7.427, 7.264, 21.979], [7.429, 2.019, 21.987], [0.416, 3.405, 18.134], [2.248, 5.918, 19.791], [0.468, 4.77, 19.638], [5.68, 1.693, 23.804], [2.178, 9.756, 23.73], [3.975, 6.108, 17.891], [9.191, 5.9, 19.723], [3.923, 9.789, 21.777], [0.38, 0.904, 18.009], [2.262, 7.268, 16.193], [5.417, 5.018, 15.613], [1.17, 0.985, 14.98], [7.392, 6.245, 15.689], [5.676, 1.127, 15.606], [7.861, 3.343, 13.132], [1.584, 9.231, 12.245], [4.063, 3.33, 18.065], [0.537, 5.652, 15.785], [4.641, 2.123, 13.57], [8.81, 6.134, 12.982], [2.525, 9.818, 15.211], [0.844, 2.177, 10.881], [8.83, 4.533, 15.751], [4.413, 9.793, 16.233], [5.124, 8.228, 11.717], [2.222, 8.103, 13.907], [4.041, 6.202, 15.923], [9.062, 3.27, 14.506], [4.118, 3.151, 15.381]]}, "structure_after_r2SCAN": {"cell_angstrom": [10.5, 10.5, 29.0], "elements": "Si O O O O Si O Si O O O O O O O O Si O O O O Si Si O Si Si Si Si O O O O O O O O O Si O O O Si Si O O O Si O Si Si Si Si O O Si O O O O O O O Si Si O O Si Si O Si O O O O O O O Hf O O O O O O Hf Hf Hf Hf Hf Hf Hf O O Hf Hf Hf Hf Hf Hf Hf Hf Hf Hf O O O O O Hf O O O Hf O O Hf O O O O O O O O O O O O O Hf O O Hf O O O O O Hf O O O O O O O O Dy Dy O O O O Dy O O O O O Dy O Dy Ti Ti Dy", "tags": "000001100110010111111111100010001000000110111110011101001001010011111110221112121112121112222121111112212212211121221112221222122211222211122112111111111111111111111", "positions_angstrom": [[9.438, 1.567, 7.332], [3.667, 6.087, 7.491], [10.252, 8.343, 5.711], [7.912, 2.169, 7.485], [0.241, 3.894, 8.613], [10.441, 5.423, 12.664], [7.194, 1.018, 12.635], [0.986, 3.529, 7.24], [6.335, 0.138, 7.246], [6.562, 5.985, 11.672], [3.69, 1.831, 10.916], [3.45, 8.221, 9.014], [4.907, 9.695, 5.354], [10.096, 10.504, 10.978], [9.073, 8.654, 8.211], [2.491, 3.985, 11.79], [2.326, 2.341, 11.719], [4.55, 7.527, 13.864], [0.153, 4.08, 13.572], [6.213, 5.917, 19.414], [3.266, 4.993, 15.055], [5.278, 6.707, 10.968], [5.96, 1.039, 13.703], [6.032, 7.785, 15.969], [0.194, 5.233, 9.537], [6.342, 1.71, 7.601], [2.511, 9.424, 8.424], [1.383, 8.343, 5.915], [0.992, 6.424, 13.356], [2.467, 2.821, 7.362], [5.47, 8.047, 7.295], [5.261, 2.635, 6.785], [3.816, 6.138, 11.332], [9.355, 0.16, 6.551], [1.267, 4.969, 6.565], [10.402, 2.577, 6.476], [9.43, 6.233, 8.951], [3.481, 10.419, 5.766], [10.253, 1.352, 8.726], [1.842, 10.134, 9.685], [5.51, 6.587, 9.39], [2.72, 5.62, 6.245], [3.031, 4.91, 10.588], [8.773, 2.244, 10.836], [5.683, 1.825, 9.087], [5.469, 9.928, 13.64], [10.136, 1.497, 10.342], [7.583, 8.795, 5.966], [6.082, 9.27, 6.431], [4.932, 2.664, 10.255], [5.652, 8.428, 13.089], [9.363, 7.751, 9.507], [2.229, 6.995, 5.481], [0.269, 8.104, 10.215], [9.071, 9.065, 6.622], [2.196, 9.582, 5.196], [4.422, 8.73, 17.778], [1.453, 8.596, 7.521], [3.56, 4.339, 5.578], [8.285, 7.764, 10.753], [3.37, 10.364, 7.406], [10.292, 5.054, 11.104], [4.518, 7.212, 8.304], [3.714, 2.834, 6.265], [6.226, 3.054, 11.177], [1.992, 1.701, 13.12], [7.826, 6.933, 12.054], [7.545, 2.444, 11.891], [1.821, 5.555, 9.684], [0.868, 9.493, 10.843], [4.179, 4.06, 9.776], [3.457, 1.497, 5.335], [1.006, 9.822, 21.319], [4.51, 2.048, 21.527], [9.875, 7.198, 15.866], [2.785, 3.425, 19.599], [2.755, 0.719, 19.392], [8.009, 0.575, 22.908], [6.269, 0.702, 19.521], [8.005, 9.821, 21.321], [7.96, 3.397, 17.72], [7.88, 6.196, 17.538], [9.764, 8.716, 19.659], [6.257, 6.982, 23.339], [7.994, 4.801, 19.163], [4.508, 0.574, 22.906], [9.734, 2.131, 17.843], [8.061, 10.069, 19.212], [2.678, 7.431, 17.979], [2.757, 8.413, 21.804], [9.758, 3.166, 21.823], [9.756, 4.54, 23.292], [2.758, 1.725, 23.343], [9.756, 7.444, 17.886], [6.257, 8.412, 21.803], [1.005, 10.078, 19.191], [2.73, 2.164, 17.914], [6.331, 2.081, 18.071], [6.27, 7.456, 18.03], [4.512, 4.772, 19.167], [4.48, 10.093, 19.288], [8.006, 5.832, 22.918], [4.506, 5.832, 22.917], [6.228, 8.693, 19.662], [9.756, 6.981, 23.338], [6.256, 9.786, 23.27], [0.996, 8.675, 17.757], [2.755, 4.54, 23.292], [6.258, 3.164, 21.824], [2.879, 2.197, 15.901], [4.596, 0.853, 17.606], [9.803, 0.739, 19.356], [1.007, 5.831, 22.916], [7.209, 7.899, 13.272], [4.505, 4.572, 21.338], [1.008, 0.575, 22.906], [7.997, 0.927, 17.655], [6.235, 3.39, 19.666], [9.887, 1.982, 15.591], [1.006, 4.573, 21.337], [6.257, 4.54, 23.292], [8.008, 4.574, 21.337], [2.746, 8.692, 19.677], [1.007, 2.05, 21.528], [9.76, 9.785, 23.271], [2.756, 6.981, 23.337], [8.01, 8.672, 17.762], [4.507, 7.296, 21.522], [1.006, 7.295, 21.52], [9.757, 8.411, 21.804], [1.024, 6.144, 17.664], [9.78, 3.409, 19.593], [2.759, 3.164, 21.823], [9.758, 1.724, 23.345], [8.007, 7.295, 21.52], [8.009, 2.05, 21.529], [1.014, 3.51, 17.607], [2.801, 5.932, 19.384], [0.982, 4.774, 19.21], [6.26, 1.725, 23.346], [2.758, 9.787, 23.272], [4.512, 6.181, 17.499], [9.71, 5.938, 19.329], [4.502, 9.82, 21.318], [1.042, 0.937, 17.51], [2.667, 7.249, 15.886], [5.902, 5.176, 15.195], [1.436, 0.976, 15.017], [7.875, 6.483, 15.299], [6.116, 1.209, 15.331], [7.987, 3.362, 13.157], [1.589, 9.265, 12.222], [4.64, 3.406, 17.592], [1.026, 5.53, 15.562], [4.881, 2.135, 13.342], [8.937, 6.144, 12.941], [2.807, 9.825, 15.041], [1.001, 2.213, 10.771], [9.151, 4.669, 15.581], [4.758, 9.87, 15.903], [5.332, 8.258, 11.51], [2.399, 8.103, 13.772], [4.51, 6.29, 15.54], [9.244, 3.307, 14.522], [4.595, 3.272, 15.129]]}, "notes_on_the_results": {"known_limit": "Where our DFT code holds a lanthanide's 4f shell in the core, it uses pslibrary's PAW files with an added f projector. That projector was set by agreement with VASP, so a repeat in VASP isn't wholly independent. "}, "run_times": ["melt and quench of 2 cells with the learned potential PET-MAD, 64 runs (165 atoms): 1,990 to 5,839 s each on 4 vCPUs (AMD EPYC, Intel Xeon).", "r²SCAN relaxation in our DFT code, 128 runs (165 atoms): 114 to 1,464 s each on 16 vCPUs (AMD EPYC, Intel Xeon).", "HSE06 single point in our DFT code, 4 runs (165 atoms): 517 to 882 s each on 16 vCPUs (AMD EPYC)."]}